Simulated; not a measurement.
{"formula": "ZnCo2Se4", "space_group": "Fd-3m", "property": "orbital make-up of the electronic states", "method": {"name": "r²SCAN, with Löwdin's projections of the states", "program": "our DFT code", "known_error": "In our tests on 61 crystals, our DFT code and VASP agreed within 0.05 eV on a centre and 1 point on a share nine times in ten, but another choice of orbitals often changes a share by 10 to 60% of itself, and typically moves a centre by 0.1 eV, or by 0.3 for an early metal's d and 0.7 for a metal's p."}, "notes": ["Our DFT code projects the states on free atoms' orbitals, made orthogonal by Löwdin's method, and our own script averages over energy, so counts and shares are approximate.", "A shell's centre is the mean energy of the middle 80% of its filled states, over all its element's atoms, and its marks are the means around their 10% and 90% points. Its count includes its share of the bonds, so a formally empty shell has one too.", "In our tests against measurement (in arXiv:1505.05245 and arXiv:2007.11150), r²SCAN put the d states of Zn and Cd 1.6 to 3.2 eV too high.", "Energies are from the valence-band top, and states are counted down to −12 eV, or −17 for Zn 3d and Se 4p. A shell may have gaps between its marks, so its centre is a mean and needn't be a level. Weight in a distant band can pull a mark far out, and the centre too.", "The shares of the highest filled and the lowest empty state are means over any states that are degenerate with them. Those within 0.3 eV can differ, since a flatter band nearby can outweigh that state.", "The rest of the states lies in shells that aren't named, such as most elements' outer s, or in no orbital, as between the atoms. Most metals' empty p shells aren't projected on, so their neighbours' counts and shares take in part of that weight.", "These states are calculated without spin–orbit coupling, which would split Se 4p."], "caution": "The crystal's structure or ground state is in some doubt; see the notes after the results.", "structure": {"origin_choice": 2, "cell": {"a": 10.116}, "sites": [["Zn", "8a", 0.125, 0.125, 0.125], ["Co", "16d", 0.5, 0.5, 0.5], ["Se", "32e", 0.2644, 0.2644, 0.2644]], "relaxed_in": "r²SCAN", "starting_structure": "a calculated one from the Alexandria database"}, "values": {"filled_shells": {"Zn 3d": {"electrons_per_atom": 10.0, "centre_eV": -7.31, "lower_mark_eV": -7.5, "upper_mark_eV": -6.8}, "Co 3d": {"electrons_per_atom": 7.7, "centre_eV": -1.77, "lower_mark_eV": -3.8, "upper_mark_eV": -0.8}, "Se 4p": {"electrons_per_atom": 4.6, "centre_eV": -3.55, "lower_mark_eV": -6.1, "upper_mark_eV": -1.0}}, "shares_within_0.3_eV_of_the_valence_band_top_percent": {"Se 4p": 74, "Co 3d": 22, "Zn 3d": 1, "the rest": 3}, "shares_within_0.3_eV_of_the_conduction_band_bottom_percent": {"Co 3d": 62, "Se 4p": 24, "the rest": 14}, "shares_of_the_highest_filled_state_percent": {"Se 4p": 95, "Zn 3d": 1, "the rest": 3}, "shares_of_the_lowest_empty_state_percent": {"Co 3d": 69, "Se 4p": 14, "the rest": 17}}, "ground_state": {"method": "r²SCAN", "program": "our DFT code", "energy_above_hull_meV_per_atom": 24, "magnetic_order": "none"}, "notes_on_the_results": {"notes": ["The remaining notes are on the crystal's structure and ground state.", "In r²SCAN, a gap as narrow as this crystal's is often half the real one, or less."]}, "run_times": {"this_property": ["Our DFT code, r²SCAN single point with density of states (14 atoms, 5×5×5 k-mesh, 10×10×10 k-mesh for the density of states): 14 s on 16 vCPUs (AMD EPYC)."]}}